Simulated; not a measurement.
{"formula": "CsK2HgF6", "space_group": "P2_1/c", "property": "electric field gradients and quadrupole couplings", "method": {"name": "r²SCAN", "program": "dft", "known_error": "These runs use the DFT code's usual PAW data, as the ground state did."}, "notes": ["The gradients are for atoms at rest. Vzz is the tensor's principal value of largest size. A coupling is the size of eQVzz/h, for the isotope's tabulated quadrupole moment Q (Stone, IAEA, INDC(NDS)-0833, 2021). A site's number counts its element's sites in the structure's order.", "Spin–orbit coupling is left out, which can move the gradients at and beside Hg. In our tests it moved some heavy elements' by next to nothing, and Bi's in Bi₂Se₃ by over half.", "We haven't compared a gradient at Hg with measurement, so the known error doesn't cover it.", "The gradients are those of the magnetic state, whose order, uneven filling of the orbitals or slight distortion can give a site a gradient or an asymmetry that the structure's symmetry forbids. Where it makes a site's atoms differ, the largest is given. An NQR line leaves out the hyperfine field of that order, which would split it.", "The remaining notes are on the crystal's structure and ground state.", "r²SCAN can choose the wrong magnetic order, or give one to a crystal that really has none."], "caution": "The crystal's structure or ground state is in some doubt; see the notes after the results.", "values": {"sites": {"Cs": {"Vzz_1e21_V_per_m2": -8.88, "asymmetry": 0.59, "isotope": "133Cs", "quadrupole_coupling_size_MHz": 0.737, "highest_NQR_line_MHz": 0.152}, "K": {"Vzz_1e21_V_per_m2": 2.28, "asymmetry": 0.71, "isotope": "39K", "quadrupole_coupling_size_MHz": 3.33, "highest_NQR_line_MHz": 1.8}, "Hg": {"Vzz_1e21_V_per_m2": -18.6, "asymmetry": 0.26, "Vzz_axis": "at 82° to its shortest bond (to F)", "isotope": "201Hg", "quadrupole_coupling_size_MHz": 174, "highest_NQR_line_MHz": 88.1}, "F1": {"Vzz_1e21_V_per_m2": 16.8, "asymmetry": 0.03}, "F2": {"Vzz_1e21_V_per_m2": 4.35, "asymmetry": 0.14}, "F3": {"Vzz_1e21_V_per_m2": 16.5, "asymmetry": 0.03}}}, "structure": {"cell": {"a": 6.42, "b": 6.976, "c": 10.796, "beta": 123.05}, "sites": [["Cs", "2a", 0, 0, 0], ["K", "4e", 0.2058, 0.0343, 0.7263], ["Hg", "2d", 0.5, 0, 0.5], ["F", "4e", 0.2055, 0.1499, 0.4839], ["F", "4e", 0.1956, 0.7415, 0.8656], ["F", "4e", 0.4409, 0.1272, 0.3059]], "relaxed_in": "r²SCAN", "starting_structure": "a calculated one from the Alexandria database"}, "ground_state": {"method": "r²SCAN", "program": "dft", "energy_above_hull_meV_per_atom": 31, "magnetic_order": "antiferromagnetic"}, "notes_on_the_results": {"notes": ["The remaining notes are on the crystal's structure and ground state.", "In r²SCAN, a gap as narrow as this crystal's is often half the real one, or less."]}, "run_times": {"this_property": ["r²SCAN single point with electric field gradients (40 atoms, 48 k-points, spin-polarised): 30 s on 16 vCPUs (Intel Xeon)."]}}